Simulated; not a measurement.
{"material": "Si₀.₈₄₃₇₅Ge₀.₁₅₆₂₅/Si₀.₉₆₈₇₅Sn₀.₀₃₁₂₅ on Si₀.₇₅Ge₀.₂₅(110)", "family": "junctions of silicon, germanium and tin", "design": {"substrate": "Si0.75Ge0.25", "face": "110", "first": "Si0.84375Ge0.15625", "second": "Si0.96875Sn0.03125"}, "junction": "Si₀.₈₄₃₇₅Ge₀.₁₅₆₂₅/Si₀.₉₆₈₇₅Sn₀.₀₃₁₂₅ on Si₀.₇₅Ge₀.₂₅(110)", "substrate": "Si0.75Ge0.25", "face": "110", "method": "VASP. Each layer is strained to the substrate's lattice and relaxed in r²SCAN+rVV10. Its band edges are HSE06's, plus the shift that spin–orbit coupling gives the valence edge in r²SCAN. A superlattice of the two, relaxed in r²SCAN, lines them up. An alloy's conduction edge is the centre of its lowest unfolded valley. Its valence edge comes from the centre of its cell's three top levels, split again by the standard three-band formula, with its parents' calculated splitting under this strain and the cell's own strength of spin–orbit coupling.", "check_against_measurements": {"summary": "Against 19 measured junctions on (001), the barrier for holes missed by 0.10 eV on average, which passed narrowly. Most were measured by only one laboratory each, 17 have pure silicon as one side, and only three differ in tin, by up to 10%. The four barriers for electrons all join silicon to alloys with at most 35% germanium, so those in germanium-rich or tin alloys are unchecked, as are junctions of germanium with its tin alloys, the (110) face and the gaps.", "properties": {"barrier for holes": {"bar": "met", "least_change_taken_as_resolved": "0.2 eV"}, "barrier for electrons": {"bar": "missed, with only four measured junctions against the six needed, though those were 0.05 eV off on average", "least_change_taken_as_resolved": "0.2 eV"}}}, "limits": "The atoms are at rest and the interfaces abrupt. Each layer is taken as coherent and uniform, whether or not it could be grown so. This method's gaps are mostly too small, by up to about 0.3 eV in cubic III–V compounds, 0.5 in cubic II–VI ones and 0.9 in ZnO, so it can close a narrow gap that is really open. Against the centre of the top levels in cells of 256 atoms, in r²SCAN without spin–orbit coupling, an alloy's valence edge was mostly within 0.04 eV, but up to 0.12 too low in alloys of very unlike anions, whose highest, partly localised level lay up to 0.18 above it. The small cell also mixes the valleys, so the conduction edge can lie 0.3 eV above the cell's lowest level, and is then uncertain by about 0.1.", "definition": "A barrier is the step in energy that a carrier meets in passing from the first layer into the second, as the mean of the superlattice's two interfaces. For electrons it is the second layer's conduction edge less the first's, and for holes the first layer's valence edge less the second's.", "barriers_eV": {"HSE06": {"electrons": -0.046, "holes": 0.025}, "HSE06 with spin–orbit coupling": {"electrons": -0.046, "holes": 0.024}}, "alignment_as_calculated": "of type II, with electrons in the second layer and holes in the first, whose edges lie 1.01 eV apart, though its smaller barrier is near enough to zero for the method's error to change the type", "first_layer": {"material": "Si0.84375Ge0.15625", "cell": "one special quasirandom structure of 32 atoms", "unstrained_a_by_Vegards_law_A": 5.466, "mean_strain_in_plane_percent": 0.37, "strain_along_growth_axis_percent": -0.31, "mean_tensile_stress_in_plane_GPa": 1.0, "mean_bond_lengths_A": {"Ge–Ge": 2.439, "Si–Ge": 2.393, "Si–Si": 2.36}, "band_gap_eV": {"HSE06": 1.072, "HSE06 with spin–orbit coupling": 1.053}, "HSE06_valleys_above_conduction_edge_eV": {"Δ": [0.0, 0.0, 0.02], "X": [0.1, 0.08, 0.1], "L": [0.82, 0.82, 0.9, 0.91], "Γ": [2.06]}, "splitting_of_top_two_valence_bands_from_its_parents_under_this_strain_eV": 0.035, "small_cells_own_highest_level_above_the_valence_edge_eV": 0.011, "structure_before_relaxing": {"cell_A": [[7.758, 0.0, 0.0], [0.0, 10.972, 0.0], [0.0, 0.0, 7.713]], "symbols": ["Si", "Si", "Si", "Si", "Ge", "Si", "Si", "Si", "Si", "Si", "Si", "Si", "Si", "Si", "Si", "Si", "Si", "Si", "Si", "Ge", "Si", "Ge", "Si", "Si", "Si", "Si", "Si", "Ge", "Si", "Si", "Si", "Ge"], "positions_A": [[0.0, 0.0, 0.964], [0.0, 1.372, 2.892], [1.94, 2.743, 2.892], [1.94, 4.114, 0.964], [0.0, 0.0, 4.821], [0.0, 1.372, 6.749], [1.94, 2.743, 6.749], [1.94, 4.114, 4.821], [0.0, 5.486, 0.964], [0.0, 6.858, 2.892], [1.94, 8.229, 2.892], [1.94, 9.6, 0.964], [0.0, 5.486, 4.821], [0.0, 6.858, 6.749], [1.94, 8.229, 6.749], [1.94, 9.6, 4.821], [3.879, 0.0, 0.964], [3.879, 1.372, 2.892], [5.819, 2.743, 2.892], [5.819, 4.114, 0.964], [3.879, 0.0, 4.821], [3.879, 1.372, 6.749], [5.819, 2.743, 6.749], [5.819, 4.114, 4.821], [3.879, 5.486, 0.964], [3.879, 6.858, 2.892], [5.819, 8.229, 2.892], [5.819, 9.6, 0.964], [3.879, 5.486, 4.821], [3.879, 6.858, 6.749], [5.819, 8.229, 6.749], [5.819, 9.6, 4.821]]}, "structure_after_relaxing": {"cell_A": [[7.758, 0.0, 0.0], [0.0, 10.972, 0.0], [0.0, 0.0, 7.706]], "symbols": ["Si", "Si", "Si", "Si", "Ge", "Si", "Si", "Si", "Si", "Si", "Si", "Si", "Si", "Si", "Si", "Si", "Si", "Si", "Si", "Ge", "Si", "Ge", "Si", "Si", "Si", "Si", "Si", "Ge", "Si", "Si", "Si", "Ge"], "positions_A": [[0.024, 0.018, 0.964], [0.009, 1.399, 2.869], [1.942, 2.756, 2.887], [1.939, 4.129, 0.967], [0.029, 0.013, 4.816], [0.01, 1.4, 6.764], [1.919, 2.777, 6.746], [1.936, 4.122, 4.813], [0.027, 5.504, 0.967], [0.011, 6.855, 2.894], [1.94, 8.223, 2.89], [1.937, 9.6, 0.967], [0.004, 5.483, 4.813], [0.011, 6.855, 6.739], [1.944, 8.228, 6.743], [1.96, 9.579, 4.813], [3.856, -0.003, 0.986], [3.868, 1.377, 2.892], [5.815, 2.725, 2.91], [5.819, 4.128, 0.967], [3.851, -0.009, 4.792], [3.869, 1.379, 6.74], [5.839, 2.746, 6.724], [5.823, 4.119, 4.813], [3.852, 5.498, 0.963], [3.869, 6.849, 2.89], [5.819, 8.176, 2.885], [5.822, 9.598, 0.967], [3.876, 5.477, 4.817], [3.869, 6.849, 6.743], [5.816, 8.182, 6.748], [5.797, 9.575, 4.813]]}}, "second_layer": {"material": "Si0.96875Sn0.03125", "cell": "one special quasirandom structure of 32 atoms", "unstrained_a_by_Vegards_law_A": 5.466, "mean_strain_in_plane_percent": 0.37, "strain_along_growth_axis_percent": -0.22, "mean_tensile_stress_in_plane_GPa": 0.8, "mean_bond_lengths_A": {"Si–Si": 2.362, "Si–Sn": 2.522}, "band_gap_eV": {"HSE06": 1.051, "HSE06 with spin–orbit coupling": 1.03}, "HSE06_valleys_above_conduction_edge_eV": {"Δ": [0.0, 0.0, 0.01], "X": [0.11, 0.11, 0.09], "L": [0.94, 0.94, 1.01, 1.01], "Γ": [2.03]}, "splitting_of_top_two_valence_bands_from_its_parents_under_this_strain_eV": 0.035, "small_cells_own_highest_level_above_the_valence_edge_eV": 0.017, "structure_before_relaxing": {"cell_A": [[7.758, 0.0, 0.0], [0.0, 10.972, 0.0], [0.0, 0.0, 7.713]], "symbols": ["Si", "Si", "Si", "Si", "Si", "Si", "Si", "Si", "Si", "Si", "Si", "Si", "Si", "Si", "Si", "Si", "Si", "Si", "Si", "Si", "Si", "Si", "Si", "Si", "Si", "Si", "Si", "Si", "Si", "Sn", "Si", "Si"], "positions_A": [[0.0, 0.0, 0.964], [0.0, 1.372, 2.892], [1.94, 2.743, 2.892], [1.94, 4.114, 0.964], [0.0, 0.0, 4.821], [0.0, 1.372, 6.749], [1.94, 2.743, 6.749], [1.94, 4.114, 4.821], [0.0, 5.486, 0.964], [0.0, 6.858, 2.892], [1.94, 8.229, 2.892], [1.94, 9.6, 0.964], [0.0, 5.486, 4.821], [0.0, 6.858, 6.749], [1.94, 8.229, 6.749], [1.94, 9.6, 4.821], [3.879, 0.0, 0.964], [3.879, 1.372, 2.892], [5.819, 2.743, 2.892], [5.819, 4.114, 0.964], [3.879, 0.0, 4.821], [3.879, 1.372, 6.749], [5.819, 2.743, 6.749], [5.819, 4.114, 4.821], [3.879, 5.486, 0.964], [3.879, 6.858, 2.892], [5.819, 8.229, 2.892], [5.819, 9.6, 0.964], [3.879, 5.486, 4.821], [3.879, 6.858, 6.749], [5.819, 8.229, 6.749], [5.819, 9.6, 4.821]]}, "structure_after_relaxing": {"cell_A": [[7.758, 0.0, 0.0], [0.0, 10.972, 0.0], [0.0, 0.0, 7.713]], "symbols": ["Si", "Si", "Si", "Si", "Si", "Si", "Si", "Si", "Si", "Si", "Si", "Si", "Si", "Si", "Si", "Si", "Si", "Si", "Si", "Si", "Si", "Si", "Si", "Si", "Si", "Si", "Si", "Si", "Si", "Sn", "Si", "Si"], "positions_A": [[0.0, 0.026, 0.984], [0.0, 1.374, 2.892], [1.92, 2.714, 2.892], [1.92, 4.088, 0.983], [0.0, 0.026, 4.801], [-0.0, 1.375, 6.749], [1.94, 2.74, 6.749], [1.92, 4.088, 4.802], [-0.0, 5.487, 0.966], [-0.0, 6.86, 2.892], [1.938, 8.223, 2.892], [1.921, 9.631, 0.984], [-0.0, 5.487, 4.818], [-0.0, 6.866, 6.749], [1.825, 8.327, 6.749], [1.921, 9.631, 4.801], [3.879, -0.001, 0.964], [3.879, 1.371, 2.892], [5.838, 2.714, 2.892], [5.838, 4.088, 0.983], [3.879, -0.001, 4.821], [3.879, 1.373, 6.749], [5.819, 2.74, 6.749], [5.838, 4.088, 4.802], [3.879, 5.384, 1.077], [3.879, 6.851, 2.892], [5.821, 8.223, 2.892], [5.838, 9.631, 0.984], [3.879, 5.384, 4.707], [3.879, 6.862, 6.749], [5.934, 8.327, 6.749], [5.838, 9.631, 4.801]]}}, "superlattice_before_relaxing": {"cell_A": [[7.758, 0.0, 0.0], [0.0, 10.972, 0.0], [0.0, 0.0, 30.839]], "symbols": ["Si", "Si", "Si", "Si", "Ge", "Si", "Si", "Si", "Si", "Si", "Si", "Si", "Si", "Si", "Si", "Si", "Si", "Si", "Si", "Ge", "Si", "Ge", "Si", "Si", "Si", "Si", "Si", "Ge", "Si", "Si", "Si", "Ge", "Si", "Si", "Si", "Si", "Ge", "Si", "Si", "Si", "Si", "Si", "Si", "Si", "Si", "Si", "Si", "Si", "Si", "Si", "Si", "Ge", "Si", "Ge", "Si", "Si", "Si", "Si", "Si", "Ge", "Si", "Si", "Si", "Ge", "Si", "Si", "Si", "Si", "Si", "Si", "Si", "Si", "Si", "Si", "Si", "Si", "Si", "Si", "Si", "Si", "Si", "Si", "Si", "Si", "Si", "Si", "Si", "Si", "Si", "Si", "Si", "Si", "Si", "Sn", "Si", "Si", "Si", "Si", "Si", "Si", "Si", "Si", "Si", "Si", "Si", "Si", "Si", "Si", "Si", "Si", "Si", "Si", "Si", "Si", "Si", "Si", "Si", "Si", "Si", "Si", "Si", "Si", "Si", "Si", "Si", "Sn", "Si", "Si"], "positions_A": [[0.024, 0.018, 0.964], [0.009, 1.399, 2.869], [1.942, 2.756, 2.887], [1.939, 4.129, 0.967], [0.029, 0.013, 4.816], [0.01, 1.4, 6.764], [1.919, 2.777, 6.746], [1.936, 4.122, 4.813], [0.027, 5.504, 0.967], [0.011, 6.855, 2.894], [1.94, 8.223, 2.89], [1.937, 9.6, 0.967], [0.004, 5.483, 4.813], [0.011, 6.855, 6.739], [1.944, 8.228, 6.743], [1.96, 9.579, 4.813], [3.856, 10.969, 0.986], [3.868, 1.377, 2.892], [5.815, 2.725, 2.91], [5.819, 4.128, 0.967], [3.851, 10.963, 4.792], [3.869, 1.379, 6.74], [5.839, 2.746, 6.724], [5.823, 4.119, 4.813], [3.852, 5.498, 0.963], [3.869, 6.849, 2.89], [5.819, 8.176, 2.885], [5.822, 9.598, 0.967], [3.876, 5.477, 4.817], [3.869, 6.849, 6.743], [5.816, 8.182, 6.748], [5.797, 9.575, 4.813], [0.024, 0.018, 8.67], [0.009, 1.399, 10.576], [1.942, 2.756, 10.593], [1.939, 4.129, 8.673], [0.029, 0.013, 12.523], [0.01, 1.4, 14.47], [1.919, 2.777, 14.453], [1.936, 4.122, 12.519], [0.027, 5.504, 8.673], [0.011, 6.855, 10.6], [1.94, 8.223, 10.596], [1.937, 9.6, 8.673], [0.004, 5.483, 12.519], [0.011, 6.855, 14.446], [1.944, 8.228, 14.449], [1.96, 9.579, 12.519], [3.856, 10.969, 8.693], [3.868, 1.377, 10.599], [5.815, 2.725, 10.616], [5.819, 4.128, 8.674], [3.851, 10.963, 12.499], [3.869, 1.379, 14.446], [5.839, 2.746, 14.43], [5.823, 4.119, 12.519], [3.852, 5.498, 8.669], [3.869, 6.849, 10.596], [5.819, 8.176, 10.592], [5.822, 9.598, 8.673], [3.876, 5.477, 12.523], [3.869, 6.849, 14.45], [5.816, 8.182, 14.454], [5.797, 9.575, 12.519], [0.0, 0.026, 16.397], [0.0, 1.374, 18.305], [1.92, 2.714, 18.305], [1.92, 4.088, 16.395], [0.0, 0.026, 20.213], [0.0, 1.375, 22.162], [1.94, 2.74, 22.162], [1.92, 4.088, 20.215], [0.0, 5.487, 16.379], [0.0, 6.86, 18.305], [1.938, 8.223, 18.305], [1.921, 9.631, 16.397], [0.0, 5.487, 20.231], [0.0, 6.866, 22.162], [1.825, 8.327, 22.162], [1.921, 9.631, 20.214], [3.879, 10.971, 16.377], [3.879, 1.371, 18.305], [5.838, 2.714, 18.305], [5.838, 4.088, 16.395], [3.879, 10.971, 20.234], [3.879, 1.373, 22.162], [5.819, 2.74, 22.162], [5.838, 4.088, 20.215], [3.879, 5.384, 16.49], [3.879, 6.851, 18.305], [5.821, 8.223, 18.305], [5.838, 9.631, 16.397], [3.879, 5.384, 20.12], [3.879, 6.862, 22.162], [5.934, 8.327, 22.162], [5.838, 9.631, 20.214], [0.0, 0.026, 24.11], [0.0, 1.374, 26.018], [1.92, 2.714, 26.018], [1.92, 4.088, 24.108], [0.0, 0.026, 27.927], [0.0, 1.375, 29.875], [1.94, 2.74, 29.875], [1.92, 4.088, 27.928], [0.0, 5.487, 24.092], [0.0, 6.86, 26.018], [1.938, 8.223, 26.018], [1.921, 9.631, 24.11], [0.0, 5.487, 27.944], [0.0, 6.866, 29.875], [1.825, 8.327, 29.875], [1.921, 9.631, 27.927], [3.879, 10.971, 24.09], [3.879, 1.371, 26.018], [5.838, 2.714, 26.018], [5.838, 4.088, 24.108], [3.879, 10.971, 27.947], [3.879, 1.373, 29.875], [5.819, 2.74, 29.875], [5.838, 4.088, 27.928], [3.879, 5.384, 24.203], [3.879, 6.851, 26.018], [5.821, 8.223, 26.018], [5.838, 9.631, 24.11], [3.879, 5.384, 27.833], [3.879, 6.862, 29.875], [5.934, 8.327, 29.875], [5.838, 9.631, 27.927]]}, "superlattice_after_relaxing": {"cell_A": [[7.758, 0.0, 0.0], [0.0, 10.972, 0.0], [0.0, 0.0, 30.839]], "symbols": ["Si", "Si", "Si", "Si", "Ge", "Si", "Si", "Si", "Si", "Si", "Si", "Si", "Si", "Si", "Si", "Si", "Si", "Si", "Si", "Ge", "Si", "Ge", "Si", "Si", "Si", "Si", "Si", "Ge", "Si", "Si", "Si", "Ge", "Si", "Si", "Si", "Si", "Ge", "Si", "Si", "Si", "Si", "Si", "Si", "Si", "Si", "Si", "Si", "Si", "Si", "Si", "Si", "Ge", "Si", "Ge", "Si", "Si", "Si", "Si", "Si", "Ge", "Si", "Si", "Si", "Ge", "Si", "Si", "Si", "Si", "Si", "Si", "Si", "Si", "Si", "Si", "Si", "Si", "Si", "Si", "Si", "Si", "Si", "Si", "Si", "Si", "Si", "Si", "Si", "Si", "Si", "Si", "Si", "Si", "Si", "Sn", "Si", "Si", "Si", "Si", "Si", "Si", "Si", "Si", "Si", "Si", "Si", "Si", "Si", "Si", "Si", "Si", "Si", "Si", "Si", "Si", "Si", "Si", "Si", "Si", "Si", "Si", "Si", "Si", "Si", "Si", "Si", "Sn", "Si", "Si"], "positions_A": [[0.024, 0.071, 0.988], [0.008, 1.403, 2.913], [1.931, 2.75, 2.912], [1.919, 4.086, 0.974], [0.029, -0.008, 4.834], [0.01, 1.394, 6.774], [1.916, 2.776, 6.755], [1.937, 4.131, 4.827], [0.027, 5.504, 0.955], [0.011, 6.853, 2.887], [1.941, 8.224, 2.883], [1.917, 9.646, 0.982], [0.003, 5.49, 4.818], [0.01, 6.855, 6.75], [1.945, 8.225, 6.758], [1.964, 9.565, 4.82], [3.854, 11.001, 0.95], [3.866, 1.38, 2.888], [5.822, 2.717, 2.938], [5.839, 4.084, 0.977], [3.849, 10.959, 4.788], [3.868, 1.377, 6.741], [5.84, 2.746, 6.734], [5.82, 4.128, 4.829], [3.852, 5.395, 1.104], [3.868, 6.841, 2.937], [5.817, 8.176, 2.869], [5.841, 9.642, 0.97], [3.875, 5.487, 4.864], [3.869, 6.849, 6.782], [5.814, 8.18, 6.763], [5.791, 9.562, 4.815], [0.025, 0.019, 8.685], [0.011, 1.397, 10.59], [1.941, 2.756, 10.608], [1.938, 4.125, 8.686], [0.029, 0.015, 12.539], [0.003, 1.397, 14.491], [1.918, 2.769, 14.472], [1.935, 4.118, 12.537], [0.028, 5.503, 8.684], [0.012, 6.854, 10.612], [1.941, 8.225, 10.61], [1.936, 9.601, 8.685], [0.002, 5.482, 12.532], [0.003, 6.85, 14.462], [1.946, 8.21, 14.459], [1.961, 9.577, 12.538], [3.854, 10.971, 8.701], [3.867, 1.376, 10.612], [5.817, 2.72, 10.634], [5.82, 4.123, 8.691], [3.853, 10.966, 12.517], [3.876, 1.378, 14.472], [5.841, 2.765, 14.468], [5.824, 4.115, 12.536], [3.851, 5.493, 8.693], [3.868, 6.847, 10.61], [5.819, 8.175, 10.612], [5.823, 9.599, 8.69], [3.878, 5.471, 12.525], [3.877, 6.841, 14.44], [5.813, 8.192, 14.494], [5.797, 9.575, 12.544], [0.0, -0.027, 16.371], [-0.0, 1.369, 18.261], [1.929, 2.719, 18.28], [1.94, 4.131, 16.39], [0.0, 0.045, 20.195], [0.001, 1.381, 22.15], [1.941, 2.742, 22.153], [1.919, 4.079, 20.199], [0.002, 5.488, 16.391], [-0.0, 6.861, 18.312], [1.936, 8.222, 18.312], [1.94, 9.584, 16.382], [0.001, 5.48, 20.225], [0.001, 6.865, 22.151], [1.823, 8.329, 22.148], [1.917, 9.642, 20.207], [3.879, 10.939, 16.413], [3.88, 1.368, 18.31], [5.83, 2.721, 18.277], [5.819, 4.131, 16.385], [3.879, 10.976, 20.238], [3.879, 1.376, 22.16], [5.817, 2.742, 22.15], [5.84, 4.08, 20.198], [3.878, 5.486, 16.354], [3.88, 6.86, 18.259], [5.822, 8.223, 18.321], [5.819, 9.584, 16.395], [3.879, 5.372, 20.068], [3.879, 6.86, 22.117], [5.936, 8.327, 22.148], [5.842, 9.642, 20.212], [0.0, 0.026, 24.095], [-0.001, 1.379, 26.002], [1.922, 2.716, 26.003], [1.922, 4.093, 24.096], [0.002, 0.026, 27.909], [0.008, 1.378, 29.855], [1.94, 2.749, 29.856], [1.922, 4.093, 27.91], [0.001, 5.489, 24.082], [-0.001, 6.861, 26.006], [1.938, 8.222, 26.005], [1.921, 9.629, 24.098], [0.003, 5.488, 27.93], [0.01, 6.87, 29.858], [1.821, 8.346, 29.866], [1.921, 9.632, 27.909], [3.88, 10.971, 24.081], [3.881, 1.373, 26.006], [5.837, 2.72, 26.0], [5.837, 4.094, 24.092], [3.878, 10.969, 27.929], [3.871, 1.375, 29.85], [5.818, 2.722, 29.835], [5.837, 4.093, 27.91], [3.879, 5.393, 24.179], [3.881, 6.853, 26.005], [5.822, 8.225, 25.999], [5.838, 9.63, 24.094], [3.878, 5.392, 27.832], [3.87, 6.868, 29.888], [5.937, 8.314, 29.833], [5.839, 9.631, 27.902]]}, "run_times": ["r²SCAN+rVV10 relaxation of a strained layer in VASP, 2 runs (32 atoms): 615 to 974 s each on 16 vCPUs (AMD EPYC).", "r²SCAN and HSE06 levels of a strained layer in VASP, 2 runs (32 atoms): 539 to 854 s each on 16 vCPUs (AMD EPYC).", "r²SCAN levels of a strained layer, without and with spin–orbit coupling, in VASP, 2 runs (32 atoms): 228 to 291 s each on 16 vCPUs (AMD EPYC).", "r²SCAN relaxation of the superlattice in VASP (128 atoms): 1,595 s on 60 vCPUs (Intel Xeon)."]}